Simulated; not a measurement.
{"formula": "HgZnSe2", "space_group": "Pnma", "property": "effective masses", "method": {"name": "r²SCAN+rVV10 without spin–orbit coupling or phonons, as the bare bands' conductivity masses, averaged over each edge's carriers at 300 K", "program": "The DFT code and BoltzTraP2 26.3.1"}, "notes": ["A carrier's mass is the harmonic mean over directions.", "The distance to the next band is the least at one k-point, among the states within 0.1 eV of the edge.", "Spin–orbit coupling on its heavy atoms can change the masses markedly.", "The remaining notes are on the crystal's structure and ground state.", "Without spin–orbit coupling, a narrow gap in r²SCAN+rVV10 of a compound of Sb, Te, Hg or Tl can be too wide as well as too narrow."], "caution": "Some of these results are doubtful; see the notes after them.", "values": {"electron_mass_mₑ": 0.16, "electron_masses_by_direction_mₑ": {"along b": 0.11, "along a": 0.19, "along c": 0.25}, "electron_density_of_states_mass_mₑ": 0.16, "effective_density_of_conduction_states_at_300_K_per_cm3": 1.6e+18, "conduction_bottom_at": "Γ", "distance_to_the_next_conduction_band_eV": 1.02, "hole_mass_mₑ": 0.36, "hole_masses_by_direction_mₑ": {"along b": 0.14, "along a": 1.3, "along c": 2.4}, "hole_density_of_states_mass_mₑ": 0.71, "effective_density_of_valence_states_at_300_K_per_cm3": 1.5e+19, "valence_top_at": "Γ", "distance_to_the_next_valence_band_eV": 0.12}, "structure": {"cell": {"a": 10.637, "b": 4.117, "c": 10.807}, "sites": [["Hg", "4c", 0.1343, 0.25, 0.1026], ["Zn", "4c", 0.0377, 0.25, 0.6283], ["Se", "4c", 0.3684, 0.25, 0.043], ["Se", "4c", 0.5058, 0.25, 0.6544]], "relaxed_in": "r²SCAN+rVV10", "starting_structure": "a calculated one from the Alexandria database"}, "ground_state": {"method": "r²SCAN+rVV10", "program": "dft", "energy_above_hull_meV_per_atom": 148, "magnetic_order": "none"}, "notes_on_the_results": {"notes": ["The gap of these bands, 0.69 eV, is well under HSE06's with spin–orbit coupling, 1.19, so a light band's mass is probably too light.", "The remaining notes are on the crystal's structure and ground state.", "Another structure of this formula, one from Alexandria in space group I-42d, lies 132 meV per atom below the crystal."], "on_the_method": {"known_error": "These bands' gap is far from HSE06's, which our tests don't cover, and a light band's mass can then be off by a factor of two or more."}}, "run_times": {"this_property": ["r²SCAN+rVV10 single point with band energies, 6 runs (16 atoms, 48 k-points): from 25 s (bands at 28 k-points) to 75 s (bands at 320 k-points) on 16 vCPUs (Intel Xeon), summing to 4.7 min.", "BoltzTraP2, band interpolation and Boltzmann transport (16 atoms, 5 bands, 485 irreducible k-points): 8 s on 4 vCPUs (AMD EPYC).", "Together these used 75 vCPU-minutes."]}}